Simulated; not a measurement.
{"formula": "ZnSn2O5", "space_group": "Cmcm", "property": "refractive index and optical absorption", "method": {"name": "r²SCAN by independent particles, moved to HSE06's gap, without excitons, local fields, phonons or spin–orbit coupling", "program": "dft", "known_error": "In our tests on 54 crystals with direct gaps over 1.2 eV, it missed the refractive index measured below the gap by 3% on average, while Abbe numbers were about a quarter too high, and absorption near the edge was often only half the measured."}, "notes": ["The onsets share the error of HSE06's gap. In our tests on 31 oxides and halides of Zn, Cd, Ga, In, Ge, Sn or Sb, HSE06's gap was nearly always narrower than the measured one, by 0.55 eV on average.", "The remaining notes are on the crystal's structure and ground state.", "The gap of an oxide of Zn, Cd, In or tetravalent Sn in r²SCAN is often half the real one."], "values": {"refractive_index_at_long_wavelengths": 1.88, "electronic_permittivity": 3.54, "refractive_index_at_589_nm": 1.92, "refractive_index_at_589_nm_by_polarisation": {"along a": 1.89, "along b": 1.94, "along c": 1.93}, "birefringence_at_long_wavelengths": 0.043, "birefringence_at_589_nm": 0.044, "abbe_number": 29, "onset_of_direct_absorption_at_1_per_μm_eV": 3.81, "onset_above_band_gap_eV": 1.06, "onset_of_direct_absorption_at_10_per_μm_eV": 4.62, "direct_absorption_at_589_nm_per_μm": 0, "efficiency_of_an_ideal_solar_cell_0.5_μm_thick_by_direct_absorption_percent": 1.0}, "structure": {"cell": {"a": 3.937, "b": 10.326, "c": 10.28}, "sites": [["Zn", "4c", 0, 0.1823, 0.25], ["Sn", "8f", 0, 0.1368, 0.567], ["O", "4c", 0, 0.7752, 0.25], ["O", "8f", 0, 0.0513, 0.1135], ["O", "8f", 0, 0.3076, 0.06]], "relaxed_in": "r²SCAN", "starting_structure": "a calculated one from the Alexandria database"}, "ground_state": {"method": "r²SCAN", "program": "dft", "energy_above_hull_meV_per_atom": 85, "magnetic_order": "none"}, "notes_on_the_results": {"notes": ["Every transition is moved up by 1.14 eV, which makes the least direct gap 2.97 eV, as in HSE06. The band gap in HSE06 is 2.74 eV, and without phonons nothing is absorbed between the two.", "The transition across r²SCAN's least direct gap, at Γ, is weak: its Kane energy 2|p|²/m is 0.17 eV, as a mean over polarisations (0.00 along a, 0.00 along b and 0.52 along c). The first transition at that point whose mean Kane energy is 1 eV or more lies 0.82 eV higher.", "Direct absorption that is under 1 per μm, but can still matter in a thick piece, begins at the least direct gap of 2.97 eV.", "Some polarisation reaches 1 per μm at 3.64 eV, and at 4.00 eV all of them do, a spread of 0.36 eV. By axis, it is first reached at 3.79 eV along a, 4.00 eV along b and 3.64 eV along c.", "Sunlight (AM1.5G) offers 3.6 mA/cm² above the band gap of 2.74 eV, of which a film 500 nm thick on a mirror, with no reflection at its front, absorbs 0.5 by direct transitions. With only the radiative loss of a perfect absorber with that gap, a film's efficiency would be 1.0%."]}, "run_times": {"this_property": ["HSE06 single point with band energies (16 atoms, 81 k-points, bands at 3 k-points): 44 s on 16 vCPUs (AMD EPYC).", "r²SCAN single point with independent-particle optics, 2 runs (16 atoms, 80 k-points): 14 s (1 k-point for the optics, 23 empty bands) and 3.8 min (47 empty bands) on 4 vCPUs (AMD EPYC).", "Together these used 28 vCPU-minutes."]}}